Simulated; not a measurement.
{"formula": "SnP4O12", "space_group": "Pbcn", "property": "orbital make-up of the electronic states", "method": {"name": "r²SCAN, with Löwdin's projections of the states", "program": "our DFT code", "known_error": "In our tests on 61 crystals, our DFT code and VASP agreed within 0.05 eV on a centre and 1 point on a share nine times in ten, but another choice of orbitals often changes a share by 10 to 60% of itself, and typically moves a centre by 0.1 eV, or by 0.3 for an early metal's d and 0.7 for a metal's p."}, "notes": ["Our DFT code projects the states on free atoms' orbitals, made orthogonal by Löwdin's method, and our own script averages over energy, so counts and shares are approximate.", "A shell's centre is the mean energy of the middle 80% of its filled states, over all its element's atoms, and its marks are the means around their 10% and 90% points. Its count includes its share of the bonds, so a formally empty shell has one too.", "Energies are from the valence-band top, and states are counted down to −12 eV, or −17 for Sn 5s. A shell may have gaps between its marks, so its centre is a mean and needn't be a level. Weight in a distant band can pull a mark far out, and the centre too.", "The shares of the highest filled and the lowest empty state are means over any states that are degenerate with them. Those within 0.3 eV can differ, since a flatter band nearby can outweigh that state.", "The rest of the states lies in shells that aren't named, such as most elements' outer s, or in no orbital, as between the atoms.", "These states are calculated without spin–orbit coupling, which would split Sn 5p.", "The remaining notes are on the crystal's structure and ground state.", "The gap in r²SCAN is typically 20 to 30% too narrow, by our tests."], "caution": "Some of these results are doubtful; see the notes after them.", "structure": {"cell": {"a": 13.205, "b": 7.893, "c": 9.172}, "sites": [["Sn", "4c", 0, 0.1621, 0.25], ["P", "8d", 0.1498, 0.3339, 0.0028], ["P", "8d", 0.1475, 0.0422, 0.5178], ["O", "8d", 0.0675, 0.0328, 0.6346], ["O", "8d", 0.0708, 0.3295, 0.1224], ["O", "8d", 0.1201, 0.1521, 0.3895], ["O", "8d", 0.1353, 0.436, 0.8732], ["O", "8d", 0.1749, 0.1391, 0.9602], ["O", "8d", 0.2462, 0.1164, 0.5886]], "relaxed_in": "r²SCAN", "starting_structure": "a calculated one from the Materials Project"}, "values": {"filled_shells": {"Sn 5s": {"electrons_per_atom": 0.6, "centre_eV": -8.73, "lower_mark_eV": -10.4, "upper_mark_eV": -4.9}, "Sn 5p": {"electrons_per_atom": 0.9, "centre_eV": -6.13, "lower_mark_eV": -8.0, "upper_mark_eV": -2.9}, "P 3p": {"electrons_per_atom": 1.1, "centre_eV": -5.98, "lower_mark_eV": -10.1, "upper_mark_eV": -1.6}, "O 2p": {"electrons_per_atom": 5.0, "centre_eV": -3.23, "lower_mark_eV": -8.0, "upper_mark_eV": -0.6}}, "shares_within_0.3_eV_of_the_valence_band_top_percent": {"O 2p": 93, "P 3p": 4, "the rest": 3}, "shares_within_0.3_eV_of_the_conduction_band_bottom_percent": {"Sn 5s": 46, "O 2p": 17, "P 3p": 5, "the rest": 32}, "shares_of_the_highest_filled_state_percent": {"O 2p": 94, "P 3p": 3, "the rest": 3}, "shares_of_the_lowest_empty_state_percent": {"Sn 5s": 45, "O 2p": 16, "P 3p": 4, "the rest": 35}}, "ground_state": {"method": "r²SCAN", "program": "our DFT code", "energy_above_hull_meV_per_atom": 19, "magnetic_order": "none"}, "notes_on_the_results": {"notes": ["What a shell has below the lowest energy that is counted, as in the 2s bands of N, O and F, is left out, so its count can be short. That limit may run through a band here, so the marks and centres of P 3p may depend on it."]}, "run_times": {"this_property": ["Our DFT code, r²SCAN single point with density of states (68 atoms, 36 k-points, 210-point k-mesh for the density of states): 1.9 min on 16 vCPUs (AMD EPYC)."]}}